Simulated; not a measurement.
{"formula": "CuPS3", "space_group": "P4_2/mnm", "property": "relaxed structure and formation energy", "method": {"name": "r²SCAN", "program": "dft", "known_error": "On compounds other than oxides and halides in our tests, it missed measured formation enthalpies by 0.06 eV per atom and volumes by 1.6% on average. Its competing phases and elements may have used any of our builds. Put on one zero, their energies agreed within 0.13 meV per atom in nine of ten, but about one magnetic run in fifty ended in another state."}, "notes": ["A learned potential took the relaxation's first steps, and DFT finished it. No distortion of lower symmetry was looked for, except any that an order of spins or orbitals brings, so the crystal may be unstable against one.", "The hull is built from a list of measured and predicted phases of these elements, in the same method. Most of those were relaxed by a learned potential and then loosely by DFT, which in a few left the potential's cell as it was.", "In our tests the cohesive energies of 22 transition metals missed by 0.4 eV per atom on average, and a compound carries its elements' errors in proportion.", "A label such as S1 counts that element's sites, in the structure's order.", "The formation energy is relative to fcc Cu, black P (measured enthalpies usually start from red P or else from white P, which lies higher) and orthorhombic S₈.", "r²SCAN puts Cu's and Ag's filled d levels too high, so such a compound's gap is typically 0.6 to 1.1 eV too narrow, and can close."], "structure": {"cell": {"a": 5.318, "c": 14.903}, "sites": [["Cu", "4d", 0, 0.5, 0.25], ["P", "4e", 0, 0, 0.0957], ["S", "4f", 0.2089, 0.2089, 0], ["S", "8j", 0.2671, 0.2671, 0.3366]], "relaxed_in": "r²SCAN", "before_relaxation": {"source": "a calculated one from the Materials Project", "space_group": "P4_2/mnm", "cell": {"a": 5.311, "c": 14.904}, "sites": [["Cu", "4d", 0, 0.5, 0.25], ["P", "4e", 0, 0, 0.0956], ["S", "4f", 0.2084, 0.2084, 0], ["S", "8j", 0.2674, 0.2674, 0.3368]]}}, "values": {"formation_energy_eV_per_atom": -0.308, "energy_above_hull_meV_per_atom": 0, "cohesive_energy_eV_per_atom": 3.54, "band_gap_eV": 1.41, "gap_is_direct": false, "least_direct_gap_eV": 1.52, "density_g_per_cm3": 3.01, "volume_Å3_per_atom": 21.07, "magnetic_order": "none", "dimensions_of_bonding": 3, "is_polar": false, "nearest_neighbours_Å": {"P–S": 2.02, "Cu–S": 2.28}, "neighbours": {"Cu": "4 S at 2.28 Å [CuS₄ tetrahedron]", "P": "4 S (2 at 2.02 and 2 at 2.12 Å)", "S1": "2 P at 2.12 Å (84° apart)", "S2": "1 P at 2.02 Å and 2 Cu at 2.28 Å"}, "shortest_distances_of_other_pairs_Å": {"Cu–Cu": 3.76}, "lowest_mixture_of_other_formulas": [{"formula": "Cu3PS4", "space_group": "Pmn2_1", "share_of_atoms": 0.533, "formation_energy_eV_per_atom": -0.372, "structure_is_from": "the Materials Project"}, {"formula": "P4S10", "space_group": "P-1", "share_of_atoms": 0.467, "formation_energy_eV_per_atom": -0.221, "structure_is_from": "the Materials Project"}], "energy_above_that_mixture_meV_per_atom": -7}, "measured": ["Measured: band gap 2.2 eV (298 K, UV-vis diffuse reflectance)."], "notes_on_the_results": {"notes": ["Through its 4 S, Cu shares corners with 4 Cu (Cu–S–Cu 111°) and 4 P. Through its 4 S, P shares an edge with 1 P, and corners with 4 Cu.", "Learned potentials relaxed some other structures of this formula and put them higher, and DFT didn't calculate them. The nearest is in space group C2/m, and is estimated to lie about 65 meV per atom higher.", "The relaxed crystal is itself among the listed phases, one from the Materials Project, and the Materials Project or the COD lists a sample in its space group.", "No moments survive from a start with parallel spins.", "The band gap is indirect, from a point near k = (0.39, 0.39, 0) to Z. The least direct gap lies at Z. Here k is in the reciprocal axes of the conventional cell."]}, "run_times": {"relaxation_and_ground_state": ["r²SCAN single point, 2 runs (20 atoms): 19 s (100 k-points) and 20 s (32 k-points, spin-polarised) on 4 vCPUs (AMD EPYC).", "r²SCAN relaxation (20 atoms, 32 k-points, 5 steps): 19 s on 4 vCPUs (AMD EPYC).", "r²SCAN single point with band energies (20 atoms, 32 k-points, bands at 25 k-points): 9 s on 16 vCPUs (AMD EPYC).", "r²SCAN single point with band energies (20 atoms, 32 k-points, bands at 10 k-points): 15 s on 4 vCPUs (AMD EPYC).", "Together these used 7.3 vCPU-minutes."]}}